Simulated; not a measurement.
{"formula": "LaTiO2N", "space_group": "P2_1", "property": "refractive index and optical absorption", "method": {"name": "r²SCAN by independent particles, moved to HSE06's gap, without excitons, local fields, phonons or spin–orbit coupling", "program": "dft", "known_error": "In our tests on 54 crystals with direct gaps over 1.2 eV, it missed the refractive index measured below the gap by 3% on average, while Abbe numbers were about a quarter too high, and absorption near the edge was often only half the measured."}, "notes": ["r²SCAN misplaces the f levels of La, so the transitions from or to them are unreliable.", "The onsets share the error of HSE06's gap. In our tests on 25 oxides of early transition metals to which it gave 2 to 4 eV, HSE06 missed the measured gap, mostly an edge of absorption, by 0.4 eV on average, and was usually too wide.", "The remaining notes are on the crystal's structure and ground state.", "The gap in r²SCAN is typically 20 to 30% too narrow, by our tests."], "structure": {"cell": {"a": 5.543, "b": 5.558, "c": 7.993, "beta": 90.44}, "sites": [["La", "2a", 0.2485, 0, 0.2416], ["La", "2a", 0.2477, 0.9918, 0.7572], ["Ti", "2a", 0.249, 0.4949, 0.5146], ["Ti", "2a", 0.2651, 0.497, 0.9973], ["O", "2a", 0.0482, 0.1778, 0.9869], ["O", "2a", 0.0518, 0.787, 0.4854], ["O", "2a", 0.2372, 0.4489, 0.2517], ["O", "2a", 0.4521, 0.1874, 0.5142], ["N", "2a", 0.2442, 0.5129, 0.7459], ["N", "2a", 0.4569, 0.7752, 0.0133]], "relaxed_in": "r²SCAN", "starting_structure": "a calculated one from the Alexandria database"}, "values": {"refractive_index_at_long_wavelengths": 2.58, "electronic_permittivity": 6.67, "refractive_index_at_589_nm": 2.76, "refractive_index_at_589_nm_by_polarisation": {"at 7° from a": 2.62, "along b": 2.74, "nearly perpendicular to the ab plane": 2.9}, "birefringence_at_long_wavelengths": 0.198, "birefringence_at_589_nm": 0.279, "abbe_number": null, "onset_of_direct_absorption_at_1_per_μm_eV": 2.99, "onset_above_band_gap_eV": 0.49, "onset_of_direct_absorption_at_10_per_μm_eV": 3.08, "direct_absorption_at_589_nm_per_μm": 0, "efficiency_of_an_ideal_solar_cell_0.5_μm_thick_by_direct_absorption_percent": 5.0}, "ground_state": {"method": "r²SCAN", "program": "dft", "energy_above_hull_meV_per_atom": 0, "magnetic_order": "none"}, "notes_on_the_results": {"notes": ["Every transition is moved up by 0.91 eV, which makes the least direct gap 2.50 eV, as in HSE06. That is also its band gap.", "The transition across r²SCAN's least direct gap, at Γ, is forbidden or nearly so: its Kane energy 2|p|²/m is under 0.01 eV. The first transition at that point whose mean Kane energy is 1 eV or more lies 0.60 eV higher.", "Direct absorption that is under 1 per μm, but can still matter in a thick piece, begins at the least direct gap of 2.50 eV.", "Some polarisation reaches 1 per μm at 2.94 eV, and at 3.10 eV all of them do, a spread of 0.17 eV. The first polarisation lies nearly perpendicular to the ab plane and the last at 23° from a, 74° apart.", "Up to 9 eV, the mean ε₂, smoothed by 0.1 eV, has peaks of 5.1 at 4.0 eV and 7.3 at 5.9 eV.", "The mean index rises by 0.1771 from 656 to 486 nm, for an Abbe number of 9.9, which doesn't count, since the crystal absorbs at or near those wavelengths.", "Sunlight (AM1.5G) offers 6.2 mA/cm² above the band gap of 2.50 eV, of which a film 500 nm thick on a mirror, with no reflection at its front, absorbs 2.5. With only the radiative loss of a perfect absorber with that gap, a film's efficiency would be 5.0%."]}, "run_times": {"this_property": ["HSE06 single point with band energies (20 atoms, 32 k-points, bands at 1 k-point): 22 s on 16 vCPUs (AMD EPYC).", "r²SCAN single point with independent-particle optics (20 atoms, 72 k-points, 36-point k-mesh for the optics, 204 bands, k·p interpolation between the k-points): 2.0 min on 4 vCPUs (AMD EPYC).", "r²SCAN single point with independent-particle optics (20 atoms, 72 k-points, 1 k-point for the optics, 96 empty bands): 55 s on 4 vCPUs (AMD EPYC).", "Together these used 17 vCPU-minutes."]}}